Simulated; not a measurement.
{"formula": "MgCdS2", "space_group": "P-4m2", "property": "elastic stiffness", "method": {"name": "r²SCAN, from the stresses under strains of about 1% with the atoms relaxed, at 0 K", "program": "dft", "known_error": "In our tests of r²SCAN on semiconductors and insulators without moments, the bulk modulus was typically 6% from the measured one (167 crystals), and the shear modulus 4%, mostly too high (57)."}, "notes": ["The constants are the independent ones, in Voigt's notation, with x along a and y in the plane of a and b.", "The first three moduli are a polycrystal's, as Hill's means of Reuss's and Voigt's bounds, and they give the sound speeds and the Debye temperature. The hydrostatic bulk modulus is a single crystal's, in the limit of zero pressure. The minimum conductivity is Cahill's estimate of what vibrations alone would carry in the same solid fully disordered, at high temperature, and isn't the crystal's.", "An elastically stable crystal can still have unstable vibrations.", "The remaining notes are on the crystal's structure and ground state.", "The gap in r²SCAN is typically 20 to 30% too narrow, by our tests."], "caution": "The crystal's structure or ground state is in some doubt; see the notes after the results.", "structure": {"cell": {"a": 4.086, "c": 5.744}, "sites": [["Mg", "1a", 0, 0, 0], ["Cd", "1c", 0.5, 0.5, 0.5], ["S", "2g", 0, 0.5, 0.2366]], "relaxed_in": "r²SCAN", "starting_structure": "a calculated one from the Alexandria database"}, "values": {"bulk_modulus_GPa": 60.0, "shear_modulus_GPa": 18.9, "young_modulus_GPa": 51.4, "poisson_ratio": 0.36, "elastically_stable": true, "elastic_constants_GPa": {"C11": 92.4, "C12": 35.7, "C13": 53.0, "C33": 71.8, "C44": 28.3, "C66": 10.8}, "density_g_per_cm3": 3.48, "hydrostatic_bulk_modulus_GPa": 60.0, "bulk_modulus_bounds_GPa": [60.0, 60.0], "shear_modulus_bounds_GPa": [16.7, 21.1], "universal_anisotropy_index": 1.3, "bulk_over_shear_modulus": 3.17, "young_moduli_along_x_y_z_GPa": [53.1, 53.1, 27.9], "linear_compressibilities_along_x_y_z_per_TPa": [5.25, 5.25, 6.17], "longitudinal_sound_speed_km_per_s": 4.95, "transverse_sound_speed_km_per_s": 2.33, "mean_sound_speed_km_per_s": 2.63, "debye_temperature_K": 271, "minimum_lattice_thermal_conductivity_W_per_m_K": 0.64}, "ground_state": {"method": "r²SCAN", "program": "dft", "energy_above_hull_meV_per_atom": 17, "magnetic_order": "none"}, "notes_on_the_results": {"notes": ["The remaining notes are on the crystal's structure and ground state.", "Learned potentials relaxed some other structures of this formula and put them higher, and DFT didn't calculate them, so one may still be lower."]}, "run_times": {"this_property": ["r²SCAN relaxation in a fixed cell for the elastic constants, 5 runs (4 atoms, 245 k-points): from 8 s (2 steps) to 23 s (5 steps) on 4 vCPUs (AMD EPYC), summing to 70 s."]}}